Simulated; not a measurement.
{"formula": "PbReO4Cl", "space_group": "Pmn2_1", "property": "orbital make-up of the electronic states", "method": {"name": "r²SCAN, with Löwdin's projections of the states", "program": "our DFT code", "known_error": "In our tests on 61 crystals, our DFT code and VASP agreed within 0.05 eV on a centre and 1 point on a share nine times in ten, but another choice of orbitals often changes a share by 10 to 60% of itself, and typically moves a centre by 0.1 eV, or by 0.3 for an early metal's d and 0.7 for a metal's p."}, "notes": ["Our DFT code projects the states on free atoms' orbitals, made orthogonal by Löwdin's method, and our own script averages over energy, so counts and shares are approximate.", "A shell's centre is the mean energy of the middle 80% of its filled states, over all its element's atoms, and its marks are the means around their 10% and 90% points. Its count includes its share of the bonds, so a formally empty shell has one too.", "What a shell has below the lowest energy that is counted, as in the 2s bands of N, O and F, is left out, so its count can be short.", "Energies are from the valence-band top, and states are counted down to −12 eV, or −17 for Pb 6s. A shell may have gaps between its marks, so its centre is a mean and needn't be a level. Weight in a distant band can pull a mark far out, and the centre too.", "The shares of the highest filled and the lowest empty state are means over any states that are degenerate with them. Those within 0.3 eV can differ, since a flatter band nearby can outweigh that state.", "The rest of the states lies in shells that aren't named, such as most elements' outer s, or in no orbital, as between the atoms. Most metals' empty p shells aren't projected on, so their neighbours' counts and shares take in part of that weight.", "These states are calculated without spin–orbit coupling, which would split Pb 6p and Re 5d.", "The remaining notes are on the crystal's structure and ground state.", "The gap in r²SCAN is typically 20 to 30% too narrow, by our tests.", "With spin–orbit coupling a gap in r²SCAN is usually too narrow, so it needn't be nearer the real one than the gap without."], "structure": {"cell": {"a": 5.718, "b": 9.446, "c": 4.516}, "sites": [["Pb", "2a", 0, 0.1774, 0], ["Re", "2a", 0, 0.6301, 0.0079], ["O", "2a", 0, 0.4559, 0.8926], ["O", "2a", 0, 0.6291, 0.3868], ["O", "4b", 0.2483, 0.2807, 0.3981], ["Cl", "2a", 0, 0.9632, 0.4337]], "relaxed_in": "r²SCAN", "starting_structure": "a measured one from the Crystallography Open Database"}, "values": {"filled_shells": {"Pb 6s": {"electrons_per_atom": 1.9, "centre_eV": -5.2, "lower_mark_eV": -6.9, "upper_mark_eV": -0.5}, "Pb 6p": {"electrons_per_atom": 0.8, "centre_eV": -2.68, "lower_mark_eV": -5.1, "upper_mark_eV": -0.7}, "Re 5d": {"electrons_per_atom": 3.9, "centre_eV": -4.76, "lower_mark_eV": -5.6, "upper_mark_eV": -3.9}, "O 2p": {"electrons_per_atom": 4.7, "centre_eV": -2.63, "lower_mark_eV": -5.2, "upper_mark_eV": -0.9}, "Cl 3p": {"electrons_per_atom": 5.5, "centre_eV": -0.96, "lower_mark_eV": -2.7, "upper_mark_eV": -0.2}}, "shares_within_0.3_eV_of_the_valence_band_top_percent": {"Cl 3p": 60, "O 2p": 22, "Pb 6s": 14, "Pb 6p": 2, "Re 5d": 1, "the rest": 1}, "shares_within_0.3_eV_of_the_conduction_band_bottom_percent": {"Re 5d": 46, "O 2p": 39, "Pb 6p": 9, "Cl 3p": 1, "the rest": 4}, "shares_of_the_highest_filled_state_percent": {"Cl 3p": 69, "O 2p": 15, "Pb 6s": 13, "Pb 6p": 2, "the rest": 1}, "shares_of_the_lowest_empty_state_percent": {"Re 5d": 45, "O 2p": 34, "Pb 6p": 14, "Cl 3p": 1, "the rest": 5}}, "ground_state": {"method": "r²SCAN", "program": "our DFT code", "energy_above_hull_meV_per_atom": 0, "magnetic_order": "none"}, "run_times": {"this_property": ["Our DFT code, r²SCAN single point with density of states (14 atoms, 90 k-points, 720-point k-mesh for the density of states): 33 s on 16 vCPUs (AMD EPYC)."]}}